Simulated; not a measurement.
{"formula": "K2Ag4S3", "space_group": "C2/m", "property": "point defect", "of": {"defect": "Tb on Ag's site", "site": ["Ag", "4i", 0.4777, 0, 0.8677]}, "method": {"name": "r²SCAN supercell at one k-point, searched from several starting structures in PBEsol, corrected for its size, and set against HSE06's band edges, with the 4f electrons of Tb held in the core, as many as Tb³⁺ has", "program": "VASP 6.6.1, with our DFT code for the band edges and the permittivity, and pydefect 0.10.1 for the correction", "known_error": "This sort of defect wasn't checked systematically, but donors' levels deeper than 0.1 eV were 0.4 eV from measured ones on average, and anion vacancies' 0.6 eV; any level at which the 4f shell of Tb gains or loses an electron is missing, and so is any charge that needs one; formation energies were 0.5 eV off for Schottky and Frenkel pairs, nearly all in halides, and a like calculation of neutral oxygen vacancies was 0.8 eV off."}, "notes": ["Only the nearest neighbours are listed, so longer bonds may be left out.", "The remaining notes are on the crystal's structure and ground state.", "r²SCAN puts Cu's and Ag's filled d levels too high, so such a compound's gap is typically 0.6 to 1.1 eV too narrow, and can close."], "values": {"host_band_gap_eV": 0.88, "stable_charges": [2, 1, 0], "further_charges_may_be_stable": true, "transition_levels": [{"charges": "+2/+1", "above_valence_band_eV": 0.79, "below_conduction_band_eV": 0.09, "kind": "shallow donor"}, {"charges": "+1/0", "above_valence_band_eV": 0.86, "below_conduction_band_eV": 0.02, "kind": "shallow donor"}], "formation_energy_with_fermi_level_at_valence_band_top_eV": {"+2": 1.28, "+1": 2.08, "0": 2.93}, "formation_energy_with_fermi_level_in_mid_gap_eV": 2.16, "growth_for_these_energies": {"favours_the_defect": "most", "chemical_potentials_from_elements_at_0_K_eV": {"Tb": -5.69, "Ag": 0.0}, "in_equilibrium_with": ["elemental Ag", "solid KAgS (structure by analogy)", "solid KTbS₂ from the Materials Project"]}}, "structure": {"cell": {"a": 17.573, "b": 4.265, "c": 11.586, "beta": 108.25}, "sites": [["K", "4i", 0.1679, 0, 0.3404], ["K", "4i", 0.3134, 0, 0.1587], ["Ag", "4i", 0.092, 0, 0.0111], ["Ag", "4i", 0.0888, 0, 0.5848], ["Ag", "4i", 0.4777, 0, 0.8677], ["Ag", "4i", 0.4868, 0, 0.6223], ["S", "4i", 0.0332, 0, 0.7753], ["S", "4i", 0.3378, 0, 0.886], ["S", "4i", 0.354, 0, 0.4595]], "relaxed_in": "r²SCAN", "starting_structure": "a measured one from the Crystallography Open Database"}, "ground_state": {"method": "r²SCAN", "program": "our DFT code", "energy_above_hull_meV_per_atom": 0, "magnetic_order": "none"}, "notes_on_the_results": {"notes": ["Charges from +2 to 0 were calculated, in a supercell of 54 atoms whose images lie 10.9 Å apart. There, at one mean-value k-point, away from Γ, VASP relaxed twelve defect structures with PBEsol, and then, with r²SCAN, the best at each charge that the defect held. A relaxation stops, often at its first step in the second functional, once it is predicted to gain under 4 meV more in the first or 8 meV in the second, and that gain is counted. One that runs out of steps may have up to 50 meV left. The size correction (after Kumagai and Oba) uses a static permittivity of 8 to 22 by axis, from our DFT code's perturbation theory with r²SCAN. That functional gives this crystal a direct gap of only 0.38 eV, so the permittivity is a rough one, from a coarse k-mesh that avoids the points of high symmetry. Of two sites it is on the one that is lowest at a charge of +2, by 0.05 eV in PBEsol. Its other charges were started only there, and on another site its levels may differ. Of the four sites that Ag has, only three were calculated.", "Aligned by the mean electrostatic potential, HSE06's valence-band top lies 0.42 eV below r²SCAN's, and its conduction-band bottom 0.09 eV above r²SCAN's, whose gap is 0.37 eV with the supercell's settings. Unless it is said below, a deep level stays put while those edges move, so its depth changes by that edge's shift.", "The level (+2/+1) is shallow: no deeper state of its electron was found by a search that began in PBEsol, and a hydrogen-like model with a calculated band mass of 0.32 free-electron masses binds it by roughly 0.088 eV. The level (+1/0) is shallow: no deeper state of its electron was found by a search that began in PBEsol, and a hydrogen-like model with a calculated band mass of 0.32 free-electron masses binds it by roughly 0.022 eV.", "At a charge of +2, it has 4 S at 2.61 to 2.74 Å and 4 Ag at 3.00 to 3.19 Å, where Ag had 3 S at 2.53 to 2.70 Å and 6 Ag at 2.90 to 3.04 Å (of which 2 Ag are now 3.47 Å away), and lies 0.4 Å off the site, and one S atom has moved 0.7 Å towards the defect's site.", "It didn't settle on every site, so a lower one may have been missed. The 4f electrons of Tb are held in the core, so any band edge, level or trapping that they would bring is left out. No run was made at a negative charge, since the search stops where PBEsol shows no level of the defect's own for more electrons, so such a state isn't ruled out."]}, "run_times": {"this_property": ["Our DFT code, r²SCAN single point (18 atoms, 36 k-points): 22 s on 4 vCPUs (Intel Xeon).", "Our DFT code, HSE06 single point, 2 runs (18 atoms, 60 k-points): 3.1 to 3.4 min each on 32 vCPUs (Intel Xeon).", "Our DFT code, r²SCAN single point with band energies (18 atoms, 60 k-points, bands at 4 k-points): 51 s on 4 vCPUs (Intel Xeon).", "Our DFT code, r²SCAN DFPT permittivity and Born charges with their ground state (18 atoms, 25 k-points): 9.2 min on 16 vCPUs (Intel Xeon).", "Our DFT code, r²SCAN DFPT Γ-point phonons with their ground state (18 atoms, 25 k-points): 14 min on 16 vCPUs (AMD EPYC).", "pydefect, finite-size charge corrections, 8 runs: 2 to 3 s each on 4 vCPUs, summing to 19 s.", "Its runs, timed or not, include those on the perfect crystal, and any on an element, but not those behind its hull of competing phases."]}}